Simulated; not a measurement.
{"formula": "Zn4BeS5", "space_group": "I-4m2", "property": "point defect", "of": {"defect": "Al on Be's site"}, "method": {"name": "r²SCAN supercell at one k-point, searched from several starting structures in PBEsol, corrected for its size, and set against HSE06's band edges", "program": "VASP 6.6.1, with our DFT code for the band edges and the permittivity, and pydefect 0.10.1 for the correction", "known_error": "Twenty donors' levels were 0.15 eV from measured ones on average, but the seven deeper than 0.1 eV were 0.4 off and the worst 1.4; formation energies were 0.5 eV off for Schottky and Frenkel pairs, nearly all in halides, and a like calculation of neutral oxygen vacancies was 0.8 eV off."}, "notes": ["Charges from +1 to −1 were calculated, in a supercell of 90 atoms whose images lie 11.2 Å apart. There, at one mean-value k-point, away from Γ, VASP relaxed ten defect structures with PBEsol, and then, with r²SCAN, the best at each charge that the defect held. A relaxation stops, often at its first step in the second functional, once it is predicted to gain under 4 meV more in the first or 8 meV in the second, and that gain is counted. One that runs out of steps may have up to 50 meV left. The size correction (after Kumagai and Oba) uses a static permittivity of 8.2 to 8.5 by axis.", "The remaining notes are on the crystal's structure and ground state.", "The gap in r²SCAN is typically 20 to 30% too narrow, by our tests."], "caution": "Some of these results are doubtful; see the notes after them.", "structure": {"cell": {"a": 3.726, "c": 26.625}, "sites": [["Zn", "4e", 0, 0, 0.1981], ["Zn", "4e", 0, 0, 0.4057], ["Be", "2a", 0, 0, 0], ["S", "2c", 0, 0.5, 0.25], ["S", "4f", 0, 0.5, 0.042], ["S", "4f", 0, 0.5, 0.6462]], "relaxed_in": "r²SCAN", "starting_structure": "a calculated one, made by putting other elements into a structure from the Materials Project or the Crystallography Open Database and relaxing it with the learned potential PET-OMat"}, "values": {"host_band_gap_eV": 3.75, "stable_charges": [1, -1], "further_charges_may_be_stable": true, "transition_levels": [{"charges": "+1/-1", "above_valence_band_eV": 3.53, "below_conduction_band_eV": 0.23}], "formation_energy_with_fermi_level_at_valence_band_top_eV": {"+1": -2.1, "-1": 4.96}, "formation_energy_with_fermi_level_in_mid_gap_eV": -0.22, "growth_for_these_energies": {"favours_the_defect": "most", "chemical_potentials_from_elements_at_0_K_eV": {"Al": -0.28, "Be": -0.48}, "in_equilibrium_with": ["the phases into which the crystal would decompose, in its place", "elemental Zn", "solid BeS from the Materials Project", "solid ZnS from the Materials Project", "solid ZnAl₂S₄ from the Materials Project"]}}, "ground_state": {"method": "r²SCAN", "program": "our DFT code", "energy_above_hull_meV_per_atom": 22, "magnetic_order": "none"}, "notes_on_the_results": {"notes": ["Aligned by the mean electrostatic potential, HSE06's valence-band top lies 0.47 eV below r²SCAN's, and its conduction-band bottom 0.18 eV above r²SCAN's, whose gap is 3.11 eV with the supercell's settings. Unless it is said below, a deep level stays put while those edges move, so its depth changes by that edge's shift.", "The level (+1/−1) takes more than one electron at once, but there the charge 0 lies 0.01 eV higher with its electron self-trapped (and its self-interaction taken out), so near that a negative U isn't shown.", "At a charge of +1, it has 4 S at 2.27 Å, where Be had 4 S at 2.17 Å. At a charge of −1, it has 4 S at 2.32 to 2.64 Å and 2 Zn at 2.62 Å, where Be had 4 S at 2.17 Å, and lies 0.6 Å off the site.", "These energies put the crystal 22 meV per atom above its competing phases of other formulas, which is within the functional's error, so it is taken as level with them, which narrows the chemical potentials' range or fixes them.", "The following capture's numbers are only for information, and aren't settled, since one of its two states is never stable. At a charge of 0 the defect can capture a hole from the valence-band top, which frees 3.54 eV. The atoms then move, by 3.3 amu^½ Å in mass-weighted distance, and give 0.93 eV to phonons, so the emission peaks at 2.61 eV. Of that relaxation, 0.12 eV is the correction for the cell's size, mostly for the ions' polarisation beyond it. The motion and its forces are only those within the cell. By the forces that set off that motion, the phonons' mean energy is 38 meV, and so the Huang–Rhys factor is 24. That makes the band 0.44 eV wide at half its height in the cold, and 0.56 eV at 300 K. The two states' parabolas cross 1.8 eV up, which is the classical barrier to capture without light. Any error in HSE06's gap passes into these energies. This capture is at the level (+1/0), 3.54 eV above the valence-band top and 0.22 eV below the conduction-band bottom. That isn't among the levels above, since the state at a charge of 0 misses being stable by 0.01 eV where it comes nearest. In that state the electron traps itself. 31% of its orbital is on one Al, with 31% in all on two S and 13% in all on two Be nearby. The Al's 4 bonds to S, of 2.27 Å, lengthen by between 0.09 and 0.12 Å. The Al moves 0.30 Å relative to those neighbours.", "With the Fermi level at the valence-band top, the formation energy is 1.44 eV at a charge of 0. By these runs that charge is never stable.", "With the Fermi level less than 2.10 eV above the valence-band top its energy is below zero, so it would form until it had pushed the Fermi level back.", "Only the nearest neighbours are listed, so longer bonds may be left out. HSE06 often makes so wide a gap too narrow, by a few tenths of an eV or, in the widest, by over 2 eV, so levels may lie further from one edge or both than is given, and one just inside the true gap may be missed. The edges' error also passes into the formation energies of charged states, and of those with a shallow or localised carrier."]}, "run_times": {"this_property": ["Our DFT code, r²SCAN single point (10 atoms, 49 k-points): 4 s on 4 vCPUs (Intel Xeon 6975P-C).", "Our DFT code, HSE06 single point with band energies (10 atoms, 25 k-points, bands at 3 k-points): 27 s on 16 vCPUs (AMD EPYC).", "Our DFT code, r²SCAN single point with band energies (10 atoms, 144 k-points, bands at 4 k-points): 11 s on 4 vCPUs (AMD EPYC).", "Our DFT code, r²SCAN DFPT Γ-point phonons, permittivity and Born charges with their ground state (10 atoms, 49 k-points, further k-points of its own for the field's response): 24 s on 16 vCPUs (AMD EPYC).", "pydefect, finite-size charge corrections, 12 runs: 2 to 5 s each on 4 vCPUs, summing to 34 s.", "Its runs, timed or not, include those on the perfect crystal, and any on an element, but not those behind its hull of competing phases."]}}